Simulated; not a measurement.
{"formula": "YVSe2S2", "space_group": "P-1", "property": "electric field gradients and quadrupole couplings", "method": {"name": "r²SCAN+rVV10", "program": "dft", "known_error": "In our tests on 74 crystals, 83 quadrupole couplings of various elements lay typically 10% from the measured ones, and within 25% four times in five, though small ones can be far off."}, "notes": ["The gradients are for atoms at rest. Vzz is the tensor's principal value of largest size. A coupling is the size of eQVzz/h, for the isotope's tabulated quadrupole moment Q (Stone, IAEA, INDC(NDS)-0833, 2021). A site's number counts its element's sites in the structure's order."], "caution": "Some of these results are doubtful; see the notes after them.", "structure": {"cell": {"a": 6.579, "b": 6.71, "c": 7.03, "alpha": 87.09, "beta": 90.16, "gamma": 83.24}, "sites": [["Y", "2i", 0.1976, 0.21, 0.0574], ["V", "2i", 0.2922, 0.7566, 0.8043], ["Se", "2i", 0.3952, 0.773, 0.111], ["Se", "2i", 0.4383, 0.256, 0.3887], ["S", "2i", 0.0799, 0.0216, 0.742], ["S", "2i", 0.1003, 0.5186, 0.7749]], "relaxed_in": "r²SCAN+rVV10", "starting_structure": "a calculated one from the Open Quantum Materials Database"}, "values": {"sites": {"Y": {"Vzz_1e21_V_per_m2": 3.08, "asymmetry": 1.0}, "V": {"Vzz_1e21_V_per_m2": -2.82, "asymmetry": 0.41, "Vzz_axis": "towards a neighbouring Se", "isotope": "51V", "quadrupole_coupling_size_MHz": 3.54, "highest_NQR_line_MHz": 0.746}, "Se1": {"Vzz_1e21_V_per_m2": -2.65, "asymmetry": 0.74}, "Se2": {"Vzz_1e21_V_per_m2": -3.33, "asymmetry": 0.56}, "S1": {"Vzz_1e21_V_per_m2": -1.53, "asymmetry": 0.69, "isotope": "33S", "quadrupole_coupling_size_MHz": 2.56, "highest_NQR_line_MHz": 1.38}, "S2": {"Vzz_1e21_V_per_m2": -1.25, "asymmetry": 0.18, "isotope": "33S", "quadrupole_coupling_size_MHz": 2.1, "highest_NQR_line_MHz": 1.06}}}, "ground_state": {"method": "r²SCAN+rVV10", "program": "dft", "energy_above_hull_meV_per_atom": 134, "magnetic_order": "none"}, "notes_on_the_results": {"notes": ["By Löwdin's projections, V's d orbitals hold 3.74 electrons, and dxy + dx²−y² − (dxz + dyz)/2 − dz² is −0.14, with z along the axis of Vzz. These counts move charge from anions to cations, so they compare only between sites with like neighbours, and to about 0.03 electron. A positive imbalance makes Vzz more positive, but uneven p orbitals, which aren't counted, often outweigh it.", "Where the asymmetry is near 1, Vzz's sign and axis say little.", "The remaining notes are on the crystal's structure and ground state.", "At its size, the gap in r²SCAN+rVV10 is typically 20 to 40% too narrow, by our tests, and can be under half the real one."]}, "run_times": {"this_property": ["r²SCAN+rVV10 single point with electric field gradients (12 atoms, 144 k-points): 22 s on 16 vCPUs (AMD EPYC).", "r²SCAN+rVV10 single point (12 atoms, 144 k-points): 24 s on 16 vCPUs (AMD EPYC).", "Together these used 12 vCPU-minutes."]}}